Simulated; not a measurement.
{"formula": "Pt4AgAu4", "space_group": "I4/mmm", "property": "plasma frequency and Fermi velocity", "method": {"name": "r²SCAN", "program": "The DFT code and BoltzTraP2 26.3.1", "known_error": "In our tests on 28 metals, its plasma frequencies missed the measured ones by 13% in the median and were mostly too high, most of all in the magnets Fe and FeSn, at 1.7 and 2.6 times the measured."}, "notes": ["BoltzTraP2 interpolated the bands from 150 irreducible k-points. The sums over the Fermi surface are at 300 K, without spin–orbit coupling. The plasma frequency is Drude's, unscreened. All electrons are taken to have one mean free path λ, which isn't calculated. Correlations that make electrons heavier are left out."], "structure": {"cell": {"a": 8.652, "c": 3.943}, "sites": [["Pt", "8i", 0.339, 0, 0], ["Ag", "2a", 0, 0, 0], ["Au", "8h", 0.333, 0.333, 0]], "relaxed_in": "r²SCAN", "starting_structure": "a calculated one from the Alexandria database"}, "values": {"plasma_frequency_eV": 5.92, "rms_fermi_velocity_1e5_m_per_s": 6.17, "resistivity_times_mean_free_path_1e-16_ohm_m2": 9.43, "lowest_plasma_frequency_eV": 5.56, "highest_plasma_frequency_eV": 6.6, "resistivity_times_mean_free_path_along_best_axis_1e-16_ohm_m2": 7.46, "resistivity_times_mean_free_path_along_worst_axis_1e-16_ohm_m2": 10.9}, "ground_state": {"method": "r²SCAN", "program": "dft", "energy_above_hull_meV_per_atom": 43, "magnetic_order": "none"}, "notes_on_the_results": {"notes": ["The plasma frequency is 5.56 eV in the ab plane and 6.60 along c, with a root mean square of 5.92. On their own k-mesh, these sums have 0.58 states per eV and atom at the Fermi level.", "The resistivity times λ is 10.9 × 10⁻¹⁶ Ω m² in the ab plane and 7.46 along c, with a harmonic mean of 9.43."]}, "run_times": {"this_property": ["r²SCAN single point with band energies (9 atoms, 320 k-points, bands at 78 k-points): 34 s on 4 vCPUs (Intel Xeon).", "r²SCAN single point with band energies, 2 runs (9 atoms, 320 k-points): 7 s (bands at 150 k-points) and 17 s (bands at 320 k-points) on 16 vCPUs.", "BoltzTraP2, band interpolation and Boltzmann transport, 2 runs (9 atoms, 7 bands): 15 s (150 irreducible k-points) and 16 s (78 irreducible k-points) on 4 vCPUs (AMD EPYC).", "Together these used 11 vCPU-minutes."]}}